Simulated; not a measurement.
{"formula": "Ti4C2P", "space_group": "Cmcm", "property": "Bader charges", "method": {"name": "r²SCAN, with Bader's analysis of the density", "program": "our DFT code", "known_error": "In our tests on over 100 crystals, our DFT code's and VASP's mean charges of an element differed by 0.01 e in the median, and by about 0.3 e at most, in perchlorates, where our DFT code's match a calculation with all the electrons."}, "notes": ["Sites are numbered by element in the order of the structure's list, and are given only where an element's atoms differ by 0.05 e or more.", "A Bader charge is not an oxidation state: in a salt it's usually smaller, and in an alloy it also counts how the atoms share the space.", "Our own script averages the atoms' charges, and gives any maximum of the density on a bond between two like atoms of a non-metal or metalloid to those atoms.", "Electrons between the atoms, as in an electride, count as an atom's unless the density has a maximum there."], "structure": {"cell": {"a": 3.187, "b": 10.205, "c": 10.671}, "sites": [["Ti", "4a", 0, 0, 0], ["Ti", "4c", 0, 0.4299, 0.25], ["Ti", "8f", 0, 0.2647, 0.6089], ["C", "8f", 0, 0.3646, 0.0624], ["P", "4c", 0, 0.1081, 0.25]], "relaxed_in": "r²SCAN", "starting_structure": "a calculated one from the Alexandria database"}, "values": {"mean_charges_e": {"Ti": 1.47, "C": -2.05, "P": -1.78}, "charges_of_unlike_sites_e": {"Ti1": 1.64, "Ti2": 1.34, "Ti3": 1.45}, "mean_basin_volumes_Å3": {"Ti": 9.6, "C": 13.5, "P": 21.2}}, "ground_state": {"method": "r²SCAN", "program": "our DFT code", "energy_above_hull_meV_per_atom": 29, "magnetic_order": "none"}, "run_times": {"this_property": ["Our DFT code, r²SCAN single point with Bader charges (14 atoms, 576 k-points): 11 s on 16 vCPUs (AMD EPYC)."]}}